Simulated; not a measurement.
{"formula": "Mg4Ag", "space_group": "I4/m", "property": "optical response and colour of a metal", "method": {"name": "r²SCAN", "program": "dft", "known_error": "In our tests on 21 metals, its reflectance near 633 nm missed the measured one by 4 percentage points in the median, but by 19 to 28 in copper, TiN and AuAl₂, and in an earlier test by 38 in VN."}, "notes": ["The spectrum is that of independent particles, without local fields or spin–orbit coupling. The free electrons' damping isn't calculated, but taken as 0.1 eV. The transitions between bands are smeared by 0.1 eV, and their lifetimes, which would smooth peaks and dips, are left out.", "A reflectance is a flat surface's at normal incidence, and the colour is that of its mirror reflection in daylight. They and ε are means over polarisations. The film is free-standing and has that mean ε, and the sunlight is AM1.5G. The sphere is far smaller than the wavelength, and a value for a range is a mean over photon energy.", "r²SCAN puts the filled d bands of Ag too high, so any transitions from them begin too low, in a true metal by some tenths of an eV.", "The lowest plasmon is taken as the first energy at which ε₁ rises through zero with an ε₂ under 2, or under 5 if that zero is sharp. The strongest peak of energy loss can lie far higher. Over 8 eV ε₁ often grazes zero, so the plasmon can be many eV wide, and another zero could have counted. Its energy hasn't been tested against measurement."], "values": {"unscreened_plasma_energy_of_free_electrons_eV": 6.66, "least_unscreened_plasma_energy_over_polarisations_eV": 6.22, "polarisation_of_plasmon_and_onset": "none, as they are those of the mean ε", "lowest_plasmon_eV": 10.61, "interband_onset_eV": null, "reflectance_percent": {"450 nm": 89, "550 nm": 87, "633 nm": 86, "650 nm": 86}, "permittivity_at_633_nm": {"ε1": -34, "ε2": 18}, "interband_ε2": {"0.5 eV": 51, "0.75 eV": 33, "1 eV": 64, "1.25 eV": 64, "1.5 eV": 47, "2 eV": 16, "3 eV": 3.1, "5 eV": 0.68}, "plasmonic_quality_−ε1/ε2_at_633_nm": 1.9, "colour_CIELAB": {"L*": 95, "a*": 0, "b*": -1, "C*": 1}, "sunlight_absorbed_by_an_opaque_piece_percent": 16, "daylight_through_a_10_nm_film_percent": 19, "width_of_hyperbolic_range_eV": 0.0, "absorption_of_a_small_sphere_in_water_um2_per_um3": {"400 to 700 nm": 5.5, "700 to 1350 nm": 1.9}, "mean_interband_ε2_from_800_to_2500_nm": 52}, "structure": {"cell": {"a": 7.848, "c": 3.341}, "sites": [["Mg", "8h", 0.219, 0.4156, 0], ["Ag", "2a", 0, 0, 0]], "relaxed_in": "r²SCAN", "starting_structure": "a calculated one from the Alexandria database"}, "ground_state": {"method": "r²SCAN", "program": "dft", "energy_above_hull_meV_per_atom": 34, "magnetic_order": "none"}, "notes_on_the_results": {"notes": ["The free electrons' plasma energy is 6.66 eV (6.9 across c and 6.2 along c). With the transitions between bands, the lowest plasmon lies at 10.61 eV, where the mean ε₁ rises through zero and ε₂, with the free electrons' part, is 0.43.", "Up to 8 eV, the mean ε₂ of the transitions between bands has local peaks of 71 at 1.1 eV and 0.82 at 6.5 eV. It is already over 1 at 0.3 eV, the lowest energy that is looked at, so no onset is given. But it falls under 1 higher up. Counting only energies below 5 eV, it stays there longest from 4.39 eV, and that stretch lasts up to 19 eV, as far as is looked. A clear window, in which it stays under 1 just above the plasmon, is looked for only where the plasmon lies under 5 eV.", "At 633 nm, depending on the polarisation, it reflects 87% across c and 85% along c, a contrast of 2 points.", "The absorption of a small sphere of it in water has no strong, clear peak between 0.5 and 5 eV, but rises to 763 μm² per μm³ by 5 eV. The sphere's plasmon needs ε₁ near −3.5 and a small ε₂.", "From 0.96 eV to 1.11 eV, ε₁ is negative for one polarisation and positive for another. But to count as hyperbolic it has to be larger in size than ε₂ in both, and no such range is 0.05 eV wide. Within that stretch it comes nearest at 1.04 eV, where ε is −24 + 78i across c and 4.0 + 58i along c."]}, "run_times": {"this_property": ["r²SCAN single point with independent-particle optics (5 atoms, 648 k-points, 61 bands, k·p interpolation between the k-points): 50 s on 4 vCPUs (AMD EPYC)."]}}